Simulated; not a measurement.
{"formula": "Ba2CrS3", "space_group": "Pnma", "property": "magnetic moments under pressure", "method": {"name": "r²SCAN+rVV10, from cells of slightly less and more volume with the shape and atoms relaxed, at 0 K", "program": "dft", "known_error": "In our tests of r²SCAN on three strongly magnetic metals, the net moment's fall with pressure was within 12% of the measured one in two of them, but three times too small in YFe₂, and in 29 crystals whose d ln m/d ln V was 1 or more, another meta-GGA found no magnetic order in half, and typically differed by a factor of two in the rest."}, "notes": ["The remaining notes are on the crystal's structure and ground state.", "Without a U, r²SCAN+rVV10 can turn an insulating sulfide or selenide with moments into a metal, as r²SCAN did GaV₄S₈ in our tests, though most such metals had no gap in HSE06 either.", "r²SCAN+rVV10 can give a metal moments that are too large, or that the real one lacks, and can choose the wrong order.", "r²SCAN puts the magnetic metals Cr, Fe and Co too low in energy beside many of their compounds, so this crystal's energy above the hull may be too high."], "caution": "The crystal's structure or ground state is in some doubt; see the notes after the results.", "values": {"log_moment_slope_with_log_volume": 0.08, "hydrostatic_bulk_modulus_GPa": 47.2}, "structure": {"cell": {"a": 8.643, "b": 4.4, "c": 16.87}, "sites": [["Ba", "4c", 0.0923, 0.25, 0.2108], ["Ba", "4c", 0.2408, 0.25, 0.955], ["Cr", "4c", 0.121, 0.25, 0.6318], ["S", "4c", 0.1713, 0.25, 0.7708], ["S", "4c", 0.3681, 0.25, 0.5688], ["S", "4c", 0.4798, 0.25, 0.1051]], "relaxed_in": "r²SCAN+rVV10", "starting_structure": "a guess, made by putting other elements into another crystal's structure, and relaxing or resizing it with learned potentials"}, "ground_state": {"method": "r²SCAN+rVV10", "program": "dft", "energy_above_hull_meV_per_atom": 60, "magnetic_order": "antiferromagnetic", "kind_of_order_is_decided_in_this_method": false}, "notes_on_the_results": {"notes": ["With 2% less and more volume (steps of 0.02 in ln V), and the shape and atoms relaxed, in the same magnetic order, the pressure changes by +0.99 and −0.90 GPa, which is a bulk modulus of 47.2 GPa. Each 1% of volume changes a by 0.33%, b by 0.31% and c by 0.37%.", "The integral of the spin density's size, which is 0.72 μB per atom, changes by −0.16% when squeezed and by +0.14% when stretched, so d ln m/d ln V is 0.08.", "The remaining notes are on the crystal's structure and ground state.", "The magnetic order is undecided, since the lowest states are too close to rank with confidence."]}, "run_times": {"this_property": ["r²SCAN+rVV10 relaxation in a fixed cell, 6 runs (24 atoms, 128 k-points, spin-polarised): from 77 s (3 steps) to 4.8 min (4 steps) on 16 vCPUs, summing to 14 min."]}}